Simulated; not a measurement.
{"formula": "VCr", "space_group": "Fd-3m", "property": "band gap", "method": {"name": "HSE06, without phonons or spin–orbit coupling", "program": "dft", "known_error": "In our tests HSE06 closed several narrow gaps, of up to 0.3 eV, and an optical one of 0.75 eV. A zero can also be false where the real crystal has a lower symmetry."}, "notes": ["The remaining notes are on the crystal's structure and ground state.", "r²SCAN puts the magnetic metals Cr, Fe and Co too low in energy beside many of their compounds, so one that has been made can seem unstable, most of all where that element is among its competing phases.", "r²SCAN can give a metal moments that are too large, or that the real one lacks, and can choose the wrong order."], "caution": "Some of these results are doubtful; see the notes after them.", "values": {"band_gap_eV": 0.0}, "structure": {"origin_choice": 2, "cell": {"a": 5.83}, "sites": [["V", "8a", 0.125, 0.125, 0.125], ["Cr", "8b", 0.375, 0.375, 0.375]], "relaxed_in": "r²SCAN", "starting_structure": "a calculated one from the Alexandria database"}, "ground_state": {"method": "r²SCAN", "program": "dft", "energy_above_hull_meV_per_atom": 81, "band_gap_eV": 0.0, "magnetic_order": "antiferromagnetic", "kind_of_order_is_decided_in_this_method": false}, "notes_on_the_results": {"notes": ["The moments change markedly in HSE06: one on Cr is 2.76 μB, against 1.18 μB in r²SCAN.", "In a metal a hybrid usually overstates the moments of d electrons, so the larger moment needn't be the right one.", "The remaining notes are on the crystal's structure and ground state.", "Another structure of this formula, one built by analogy with a form of VMn, in space group Pm-3m, lies 51 meV per atom below the crystal.", "The magnetic order is undecided, since the lowest states are too close to rank with confidence."]}, "run_times": {"this_property": ["HSE06 single point with band energies (4 atoms, 7×7×7 k-mesh, bands at 5 k-points, spin-polarised): 28 s on 16 vCPUs (Intel Xeon).", "HSE06 single point (4 atoms, 7×7×7 k-mesh, spin-polarised): 15 s on 16 vCPUs (Intel Xeon).", "Together these used 11 vCPU-minutes."]}}